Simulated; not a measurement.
{"formula": "Sr2CaPd", "space_group": "Pnma", "property": "orbital make-up of the electronic states", "method": {"name": "r²SCAN, with Löwdin's projections of the states", "program": "our DFT code", "known_error": "In our tests on 61 crystals, our DFT code and VASP agreed within 0.05 eV on a centre and 1 point on a share nine times in ten, but another choice of orbitals often changes a share by 10 to 60% of itself, and typically moves a centre by 0.1 eV, or by 0.3 for an early metal's d and 0.7 for a metal's p."}, "notes": ["Our DFT code projects the states on free atoms' orbitals, made orthogonal by Löwdin's method, and our own script averages over energy, so counts and shares are approximate.", "A shell's centre is the mean energy of the middle 80% of its filled states, over all its element's atoms, and its marks are the means around their 10% and 90% points. Its count includes its share of the bonds, so a formally empty shell has one too.", "Energies are from the Fermi level, and states are counted down to −12 eV. A shell may have gaps between its marks, so its centre is a mean and needn't be a level. Weight in a distant band can pull a mark far out, and the centre too.", "Densities of states are of both spins, and are converged to about 5%, except beside narrow peaks and in dips. Those at the Fermi level are averaged over about 0.1 eV, so beside a steep edge they take in its tail.", "The rest of the states lies in shells that aren't named, such as most elements' outer s, or in no orbital, as between the atoms. Most metals' empty p shells aren't projected on, so their neighbours' counts and shares take in part of that weight.", "The empty d shells of Sr and Ca are projected on for the shares, and not for the counts.", "The d shells of Sr and Ca are wide enough to take in part of the neighbours' states, so their weight at the Fermi level can be too high."], "structure": {"cell": {"a": 7.967, "b": 10.418, "c": 7.084}, "sites": [["Sr", "8d", 0.1697, 0.0703, 0.1749], ["Ca", "4c", 0.052, 0.25, 0.664], ["Pd", "4c", 0.3747, 0.25, 0.4743]], "relaxed_in": "r²SCAN", "starting_structure": "a calculated one from the Alexandria database"}, "values": {"filled_shells": {"Pd 4d": {"electrons_per_atom": 9.7, "centre_eV": -2.82, "lower_mark_eV": -3.0, "upper_mark_eV": -2.7}}, "states_at_the_fermi_level_per_eV_per_atom": 0.6, "mean_states_per_eV_per_atom_in_ranges_from_the_fermi_level": {"−1.5 to 0 eV": 0.55, "−0.3 to 0 eV": 0.69, "0 to 0.3 eV": 0.66, "0 to 1.5 eV": 1.07}, "shares_at_the_fermi_level_percent": {"Sr 4d": 51, "Ca 3d": 17, "Pd 4d": 3, "the rest": 29}, "states_at_the_fermi_level_per_eV_per_atom_of_its_element": {"Sr 4d": 0.61, "Ca 3d": 0.41, "Pd 4d": 0.074}}, "ground_state": {"method": "r²SCAN", "program": "our DFT code", "energy_above_hull_meV_per_atom": 20, "magnetic_order": "none"}, "notes_on_the_results": {"notes": ["Within 1.5 eV of the Fermi level the density of states, per eV and atom and averaged over about 0.1 eV, is highest (1.42) at +0.90 eV. Within 1.5 eV of the Fermi level it is lowest (0.42) at −0.80 eV."]}, "run_times": {"this_property": ["Our DFT code, r²SCAN single point with density of states, 2 runs (16 atoms, 100 k-points, 630-point k-mesh for the density of states): 51 to 56 s each on 16 vCPUs (AMD EPYC).", "Of these, the runs added for the analysis of the shells (methods run: r²SCAN) used 15 vCPU-minutes.", "Of these, the runs added for the analysis of the Fermi level (methods run: r²SCAN) used 14 vCPU-minutes.", "A calculation may also rest on runs that weren't added for it."]}}